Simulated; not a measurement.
{"formula": "Pt2Bi2Te", "space_group": "P2_1/m", "property": "band gap", "method": {"name": "HSE06, without phonons or spin–orbit coupling, but for the values that name the coupling", "program": "dft", "known_error": "In our tests HSE06 closed several narrow gaps, of up to 0.3 eV, and an optical one of 0.75 eV. A zero can also be false where the real crystal has a lower symmetry."}, "notes": ["The calculation keeps the crystal's symmetry, so it could miss a gap that needs orbitals or charges to order, or atoms to pair."], "values": {"band_gap_eV": 0.0, "band_gap_with_spin_orbit_eV": 0.0}, "structure": {"cell": {"a": 5.326, "b": 4.081, "c": 11.889, "beta": 102.02}, "sites": [["Pt", "2e", 0.1677, 0.25, 0.0373], ["Pt", "2e", 0.8119, 0.25, 0.6204], ["Bi", "2e", 0.2794, 0.25, 0.5443], ["Bi", "2e", 0.4924, 0.25, 0.8815], ["Te", "2e", 1.0243, 0.25, 0.2377]], "relaxed_in": "r²SCAN+rVV10", "starting_structure": "a calculated one from the Alexandria database"}, "ground_state": {"method": "r²SCAN+rVV10", "program": "dft", "energy_above_hull_meV_per_atom": 96, "band_gap_eV": 0.0, "band_gap_with_spin_orbit_eV": 0.0, "magnetic_order": "none"}, "notes_on_the_results": {"notes": ["When HSE06 is made self-consistent with spin–orbit coupling, there is still no gap."]}, "run_times": {"this_property": ["HSE06 single point with band energies (10 atoms, 72 k-points, bands at 13 k-points): 76 s on 16 vCPUs (Intel Xeon).", "HSE06 single point (10 atoms, 72 k-points): 44 s on 16 vCPUs (Intel Xeon).", "r²SCAN+SOC single point with band energies (10 atoms, 112 k-points, with a search for the band edges over many further k-points): 58 s on 16 vCPUs (Intel Xeon).", "HSE06+SOC single point with band energies (10 atoms, 72 k-points, bands at 3 k-points): 5.8 min on 32 vCPUs (Intel Xeon).", "r²SCAN single point (10 atoms, 40 k-points): 11 s on 4 vCPUs (Intel Xeon).", "r²SCAN single point (10 atoms, 360 k-points): 8 s on 16 vCPUs (AMD EPYC).", "r²SCAN single point with band energies (10 atoms, 192 k-points, bands at 261 k-points): 29 s on 16 vCPUs (Intel Xeon).", "Together these used 4.1 vCPU-hours."]}}